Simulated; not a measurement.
{"formula": "AuBe5", "space_group": "F-43m", "property": "relaxed structure and formation energy", "method": {"name": "r²SCAN", "program": "our DFT code", "known_error": "On alloys and other crystals with few anions or none in our tests, it missed measured formation enthalpies by 0.05 eV per atom and volumes by 1.5% on average. Its competing phases and elements may have used one too. Put on one zero, their energies agreed within 0.13 meV per atom in nine of ten, but about one magnetic run in fifty ended in another state."}, "notes": ["A learned potential took the relaxation's first steps, and DFT finished it. No distortion of lower symmetry was looked for, except any that an order of spins or orbitals brings, so the crystal may be unstable against one.", "The values with spin–orbit coupling rest on a further run, with no atom moved. All the others leave it out. In our tests on six compounds, our DFT code and VASP differed by 0.01 eV per atom on average in the coupling's effect on the formation energy.", "The hull is built from a list of measured and predicted phases of these elements, in the same method. Most of those were relaxed by a learned potential and then loosely by DFT, which in a few left the potential's cell as it was.", "In our tests the cohesive energies of 22 transition metals missed by 0.4 eV per atom on average, and a compound carries its elements' errors in proportion.", "The states at the Fermi level are averaged over about 0.1 eV.", "A label such as Be1 counts that element's sites, in the structure's order.", "The formation energy is relative to fcc Au and hcp Be.", "Our list of phases has no other structure of this formula, so none was compared."], "values": {"formation_energy_eV_per_atom": -0.091, "energy_above_hull_meV_per_atom": 0, "cohesive_energy_eV_per_atom": 3.83, "band_gap_eV": 0.0, "states_at_fermi_level_per_eV_per_atom": 0.15, "unenhanced_sommerfeld_coefficient_mJ_per_K2_per_mol_of_atoms": 0.35, "density_g_per_cm3": 7.09, "volume_Å3_per_atom": 9.45, "magnetic_order": "none", "formation_energy_with_spin_orbit_eV_per_atom": -0.107, "band_gap_with_spin_orbit_eV": 0.0, "states_at_fermi_level_with_spin_orbit_per_eV_per_atom": 0.15, "dimensions_of_bonding": 3, "is_polar": false, "nearest_neighbours_Å": {"Be–Be": 2.15, "Au–Be": 2.53}, "neighbours": {"Au": "16 Be (12 at 2.53 and 4 at 2.64 Å)", "Be1": "12 Be at 2.53 Å and 4 Au at 2.64 Å", "Be2": "9 Be (3 at 2.15, 3 at 2.16 and 3 at 2.53 Å) and 3 Au at 2.53 Å [icosahedron]"}, "lowest_mixture_of_other_formulas": [{"formula": "AuBe3", "space_group": "R3m", "share_of_atoms": 0.667, "formation_energy_eV_per_atom": -0.125, "structure_is_by_analogy": true}, {"formula": "Be", "share_of_atoms": 0.333}], "energy_above_that_mixture_meV_per_atom": -7}, "measured": ["Measured at an unlisted temperature: a = 6.097 Å (Metallwirtschaft, Metallwissenschaft, Metalltechnik 14, 897, 1935; COD 1510596). Cells that old were often given in kX units, and so may be 0.2% too short. The relaxed volume is 0.1% larger. In the measured cell, the relaxed fractional coordinates put every atom within 0.01 Å of its measured place.", "Measured: volume 9.44 Å³/atom (diffraction)."], "structure": {"cell": {"a": 6.099}, "sites": [["Au", "4a", 0, 0, 0], ["Be", "4c", 0.25, 0.25, 0.25], ["Be", "16e", 0.6247, 0.6247, 0.6247]], "relaxed_in": "r²SCAN", "before_relaxation": {"source": "a measured one from the Crystallography Open Database", "space_group": "F-43m", "cell": {"a": 6.097}, "sites": [["Au", "4a", 0, 0, 0], ["Be", "4c", 0.25, 0.25, 0.25], ["Be", "16e", 0.625, 0.625, 0.625]]}}, "notes_on_the_results": {"notes": ["The relaxed crystal is itself among the listed phases, one from the Materials Project, and the Materials Project or the COD lists a sample in its space group.", "No moments survive from a start with parallel spins."]}, "run_times": {"relaxation_and_ground_state": ["Our DFT code, r²SCAN single point, 4 runs (6 atoms): from 4 s (8×8×8 k-mesh, light settings) to 5 s (8×8×8 k-mesh, spin-polarised, light settings) on 4 vCPUs (AMD EPYC), summing to 19 s.", "Our DFT code, r²SCAN relaxation (6 atoms, 9×9×9 k-mesh, 4 steps): 6 s on 4 vCPUs (AMD EPYC).", "Our DFT code, r²SCAN single point with band energies (6 atoms, 9×9×9 k-mesh, bands at 132 k-points): 7 s on 4 vCPUs (AMD EPYC).", "Our DFT code, r²SCAN single point with density of states (6 atoms, 7×7×7 k-mesh, 14×14×14 k-mesh for the density of states): 4 s on 4 vCPUs (AMD EPYC).", "Our DFT code, r²SCAN+SOC single point with density of states (6 atoms, 7×7×7 k-mesh, 14×14×14 k-mesh for the density of states): 6 s on 16 vCPUs (AMD EPYC).", "Together these used 4.0 vCPU-minutes."]}}